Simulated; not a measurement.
{"formula": "Ba2SnTe2F2", "space_group": "P-4m2", "property": "Bader charges", "method": {"name": "r²SCAN+rVV10, with Bader's analysis of the density", "program": "our DFT code", "known_error": "In our tests on over 100 crystals, our DFT code's and VASP's mean charges of an element differed by 0.01 e in the median, and by about 0.3 e at most, in perchlorates, where our DFT code's match a calculation with all the electrons."}, "notes": ["A Bader charge is not an oxidation state: in a salt it's usually smaller, and in an alloy it also counts how the atoms share the space.", "Our own script averages the atoms' charges, and gives any maximum of the density on a bond between two like atoms of a non-metal or metalloid to those atoms.", "The values leave out spin–orbit coupling.", "The remaining notes are on the crystal's structure and ground state.", "Without spin–orbit coupling, a narrow gap in r²SCAN+rVV10 of a compound of Sb, Te, Hg or Tl can be too wide as well as too narrow.", "With spin–orbit coupling a gap in r²SCAN+rVV10 is usually too narrow, so it needn't be nearer the real one than the gap without."], "values": {"mean_charges_e": {"Ba": 1.57, "Sn": 0.67, "Te": -1.04, "F": -0.87}, "mean_basin_volumes_Å3": {"Ba": 26.0, "Sn": 33.3, "Te": 48.9, "F": 15.1}}, "structure": {"cell": {"a": 4.496, "c": 10.56}, "sites": [["Ba", "2g", 0, 0.5, 0.3661], ["Sn", "1a", 0, 0, 0], ["Te", "2g", 0, 0.5, 0.7986], ["F", "1c", 0.5, 0.5, 0.5], ["F", "1d", 0, 0, 0.5]], "relaxed_in": "r²SCAN+rVV10", "starting_structure": "a calculated one from the Open Quantum Materials Database"}, "ground_state": {"method": "r²SCAN+rVV10", "program": "our DFT code", "energy_above_hull_meV_per_atom": 84, "magnetic_order": "none"}, "run_times": {"this_property": ["Our DFT code, r²SCAN+rVV10 single point with Bader charges (7 atoms, 196 k-points): 20 s on 4 vCPUs (AMD EPYC)."]}}